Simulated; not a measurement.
{"formula": "Si", "space_group": "Fd-3m", "property": "spin–orbit splittings at the band edges", "method": {"name": "r²SCAN with spin–orbit coupling", "program": "dft", "known_error": "In our tests on 11 semiconductors with no atom heavier than tellurium, r²SCAN's split-off energies were typically 5% under the measured ones (in Carrier and Wei, arXiv:cond-mat/0403409), while its gaps are usually too narrow, and its spin splittings have had only one test against measurement (Sakano et al., arXiv:1205.3005)."}, "notes": ["The bands, and so the gap, were made self-consistent with spin–orbit coupling, with no atom moved.", "The crystal has an inversion, which with time reversal keeps every level twofold, so no band's spins are split.", "The remaining notes are on the crystal's structure and ground state.", "A crystal with this formula and space group has been made, but this one began from another, predicted structure, and needn't have the same arrangement of atoms.", "The gap in r²SCAN is typically 20 to 30% too narrow, by our tests."], "values": {"r²SCAN_gap_without_the_coupling_eV": 1.5, "r²SCAN_gap_with_the_coupling_eV": 1.49, "valence_top_at": "L", "conduction_bottom_at": "Γ", "valence_spin_splitting_meV": 0, "valence_spin_splitting_coefficient_α_eV_Å": 0, "conduction_split_off_energy_eV": 0.019, "conduction_spin_splitting_meV": 0, "conduction_spin_splitting_coefficient_α_eV_Å": 0}, "measured": ["Measured on Si (diamond cubic, Fd-3m): band gap 1.1 eV.", "Measured on Si (diamond structure, Fd-3m): band gap 1.12 eV.", "Measured on Si (diamond structure, Fd-3m): band gap 1.1 eV (0 K)."], "structure": {"origin_choice": 2, "cell": {"a": 14.684}, "sites": [["Si", "8a", 0.125, 0.125, 0.125], ["Si", "32e", 0.217, 0.217, 0.217], ["Si", "96g", 0.0675, 0.0675, 0.3705]], "relaxed_in": "r²SCAN", "starting_structure": "a calculated one from the Open Quantum Materials Database"}, "ground_state": {"method": "r²SCAN", "program": "dft", "energy_above_hull_meV_per_atom": 82, "magnetic_order": "none"}, "notes_on_the_results": {"notes": ["Without the coupling, the conduction edge at Γ is a threefold level. With it, the edge there is twofold, counting spins, and a fourfold level lies 19 meV higher, which is the split-off energy.", "Without the coupling, the valence edge isn't a threefold level that lies clear of the other bands, so it gets no split-off energy.", "The remaining notes are on the crystal's structure and ground state.", "Another structure of this formula, a measured one (COD 4104917) in space group Fd-3m too but with its atoms arranged differently, lies 82 meV per atom below the crystal."]}, "run_times": {"this_property": ["r²SCAN+SOC single point with band energies (34 atoms, 16 k-points, with a search for the band edges over many further k-points): 25 s on 16 vCPUs (AMD EPYC)."]}}